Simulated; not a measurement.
{"fragment": "HCO", "formula": "CHO", "covered_by": "(CH3)3CN*, 5 in the cell, or 3.0 a nm²", "face": "Mo(321)", "about": "Part of a network of reactions for the thermal atomic layer deposition of Mo on itself. The slab was cut from the crystal at rev-vdW-DF2's lattice (a = 3.149 Å), and is 8.2 Å thick, with its lowest 45% of atoms held. It has narrow (110) terraces, between close-packed steps. In rev-vdW-DF2's tests of this slab with Cl, CO and an adatom, a finer k-mesh than the energies' moved an energy of adsorption by up to 0.02 eV (0.9%), a wider cell (where the site was the same) by 0.010 eV (0.5%), and more held layers by 0.007 eV (0.4%), where the percentages are of those energies' mean size.", "method": "Plane-wave PAW DFT in our DFT code. rev-vdW-DF2 made the structures and vibrations, from starts that learned potentials proposed, and r²SCAN+rVV10, optB88-vdW and RPBE are single points on those structures. optB88-vdW is close kin to rev-vdW-DF2, so their agreement shows little. RPBE has no dispersion, so it binds large fragments too weakly, to the slab and to each other. A star marks what is adsorbed. Energies are electronic, with no zero-point energy unless they say so. PET-MAD ran with D3 dispersion. The slab is Mo99, with its lowest 45 atoms held, in a cell of 1.67 nm² by 27.5 Å, with a dipole correction. Its k-mesh is 2×2 shifted for structures and 2×2 shifted for energies, which are extrapolated from a Gaussian smearing of 0.2 eV. Each energy had a search for lower electronic states. rev-vdW-DF2's also tested for a magnet, and the other methods have spin only where it found one. In a bond or a structure the slab's atoms are marked (s) and the layer's (l), and z is from the slab's highest atom under the layer alone. Atoms count as bonded within 1.22 times the sum of their covalent radii plus 0.1 Å, and hollows of different stacking aren't told apart. Wavenumbers are with the slab held still, so by the reduced mass the stretch of a bond to one of its atoms is too low, by up to about half where that atom is much the lighter. The layer is held still too, so the stretch of a heavy atom's bond to one of its light atoms can be several times too low. The layer's copies are spectators, and whatever the equation names is added to them. Every structure has that same count, which stay whole on the slab but are arranged anew, and its energy is taken against the layer alone, as its own search arranged it, which needn't be the lowest way. What is added can squeeze the spectators into the rest of a small cell, which can cost more than on a wide face at this coverage. Only a metal atom that is added, bare or in a complex, may bond to spectators, and not if one of its ligands is their like. Any other bond to one counts as another species, and so as another step. Whether such a layer would form, or last at a process's temperature, isn't tested here.", "the_layer_alone_in_rev-vdW-DF2": {"copies_by_their_bonds": {"N to 3 Mo": 4, "N to 2 Mo": 1}}, "known_errors": ["Against 9 binding energies of H, O and small molecules on Ru, Rh and Ir, derived from measurements, the mean absolute error was 0.33 eV (29% of the mean size) in rev-vdW-DF2, 0.49 (43%) in r²SCAN+rVV10, 0.33 (29%) in optB88-vdW and 0.29 (25%) in RPBE. In rev-vdW-DF2, all of them were too strong. RPBE's error is mostly that of NH₃ and two alkanes, which it binds too weakly or not at all. In rev-vdW-DF2, 7 differences between them of over 0.2 eV (0.61 on average) were 25% off, and 100% had the right sign. So rev-vdW-DF2 missed our pass mark (0.2 eV and 25%, with differences under 50% off and 85% right in sign). Trends between faces are barely tested. No measured case had a halogen, a precursor or a large ligand, or was on Mo or a compound.", "That check is of clean faces. Among spectators only two values were checked, water's binding among O on Ru and CO's barrier to burning among O on Rh (with 0.44 of a layer, against the measured 0.5), and the mean absolute error was 0.18 eV (20% of the mean size) in rev-vdW-DF2, 0.33 (37%) in r²SCAN+rVV10, 0.18 (21%) in optB88-vdW and 0.27 (30%) in RPBE. These are too few for a pass.", "A lower arrangement may exist. A fragment that is no step's reactant has seldom had such a start.", "Of 161 random states and tops on covered faces, a search twice as long from another seed found one lower by over 0.1 eV for 29 (18%), by 1.12 eV at most, and only a higher one for 25. It found one for 1 of the 2 that had none.", "In 14 random cases with no spin in the narrower cells, VASP's r²SCAN+rVV10 gave the saddles' heights over their two ends within 0.008 eV of this program's on average (1.0% of their mean size), and 0.04 eV at worst."], "search": "The learned potential PET-MAD relaxed 65 starts, and then 32 changes to the lowest. Another learned potential relaxed the lowest again. DFT relaxed 4 of the proposed structures.", "reaction": "CH4(g) + H2O(g) → HCO* + 2.5 H2(g)", "its_energy_eV": {"covered": {"rev-vdW-DF2": 0.37, "r²SCAN+rVV10": 0.41, "optB88-vdW": 0.35, "RPBE": 1.21, "range": "0.86 eV, 147% of their mean size (0.06 eV without RPBE)", "signs": "agree"}, "clean": {"rev-vdW-DF2": 0.19, "r²SCAN+rVV10": 0.21, "optB88-vdW": 0.16, "RPBE": 0.89}}, "rise_from_the_clean_face_eV": {"rev-vdW-DF2": 0.18, "r²SCAN+rVV10": 0.19, "optB88-vdW": 0.19, "RPBE": 0.32, "range": "0.14 eV, 64% of their mean size (0.01 eV without RPBE)", "signs": "agree"}, "in_rev-vdW-DF2": {"bonded": "C to 4 Mo; H to 1 Mo; O to 2 Mo", "bonded_on_the_clean_face": "C to 3 Mo; O to 2 Mo", "bonds_to_the_slab_Å": {"C1–Mo(s)": [2.14, 2.4, 2.42, 2.58], "H2–Mo(s)": [2.07], "O3–Mo(s)": [2.11, 2.32]}, "own_bonds_Å": {"C1–H2": 1.16, "C1–O3": 1.41}, "bader_charge_e": -1.24, "bader_charges_e": {"C1": -0.17, "H2": -0.03, "O3": -1.04}, "work_function_eV": {"the_layer_alone": 3.45, "with_it": 3.47}, "wavenumbers_cm-1": "169 236 273 393 481 565 875 1368 2360", "to_the_nearest_spectators_Å": ["H2–H(l) 2.06", "H2–H(l) 2.38", "O3–C(l) 3.18"], "structure_Å": "C1 0.00 0.00 0.21; H2 0.04 0.99 0.81; O3 0.23 -1.01 1.16; Mo(s) -0.68 -0.78 -1.66; Mo(s) 1.76 0.57 -1.60; Mo(s) -0.22 2.14 -0.89; Mo(s) 1.85 -1.50 -0.11; Mo(s) -0.54 -2.90 0.05; H(l) -0.84 1.33 2.64; H(l) 0.92 2.62 2.30; C(l) -0.94 -2.62 3.64"}, "notes": ["Some of the clean face's values are from a cell of another width."], "run_times": ["a search for a fragment's layers with the learned potential PET-MAD (225 atoms): 6,111 s on 16 vCPUs (AMD EPYC).", "anneals by molecular dynamics, and relaxations with a learned potential, and not DFT (169 atoms): 160 s on one shared H100.", "relaxations with a learned potential, and not DFT, 2 runs (169 to 172 atoms): 2 s each on one shared H100.", "rev-vdW-DF2 relaxation of a slab in our DFT code, 9 runs (169 to 172 atoms): 235 to 1,099 s each on 16 vCPUs (AMD EPYC, Intel Xeon).", "rev-vdW-DF2 single point on a slab in our DFT code, with a search for lower electronic states, 4 runs (169 to 172 atoms): 89 to 1,796 s each on 16 vCPUs (AMD EPYC, Intel Xeon).", "a search for a fragment's poses with the learned potential PET-MAD (102 atoms): 232 s on 16 vCPUs (AMD EPYC).", "a search for a fragment's poses among spectators with the learned potential PET-MAD (172 atoms): 1,250 s on 16 vCPUs (Intel Xeon).", "r²SCAN+rVV10 single point on a slab in our DFT code, with a search for lower electronic states, 2 runs (169 to 172 atoms): 481 to 663 s each on 16 vCPUs (Intel Xeon).", "optB88-vdW single point on a slab in our DFT code, with a search for lower electronic states, 2 runs (169 to 172 atoms): 88 to 103 s each on 16 vCPUs (AMD EPYC).", "RPBE single point on a slab in our DFT code, with a search for lower electronic states, 2 runs (169 to 172 atoms): 81 to 87 s each on 16 vCPUs (AMD EPYC, Intel Xeon).", "rev-vdW-DF2 force constants of an adsorbate by finite differences in our DFT code (172 atoms): 2,647 s on 16 vCPUs (Intel Xeon)."]}